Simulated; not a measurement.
{"formula": "Sc5Pd2Au", "space_group": "I4/mcm", "property": "electric field gradients and quadrupole couplings", "method": {"name": "r²SCAN", "program": "our DFT code", "known_error": "These runs use our DFT code's usual PAW data, as the ground state did."}, "notes": ["The gradients are for atoms at rest. Vzz is the tensor's principal value of largest size. A coupling is the size of eQVzz/h, for the isotope's tabulated quadrupole moment Q (Stone, IAEA, INDC(NDS)-0833, 2021). A site's number counts its element's sites in the structure's order.", "Spin–orbit coupling is left out, which can move the gradients at and beside Au. In our tests it moved some heavy elements' by next to nothing, and Bi's in Bi₂Se₃ by over half.", "The gradients are those of the magnetic state, whose order, uneven filling of the orbitals or slight distortion can give a site a gradient or an asymmetry that the structure's symmetry forbids. Where it makes a site's atoms differ, the largest is given. An NQR line leaves out the hyperfine field of that order, which would split it."], "caution": "Some of these results are doubtful; see the notes after them.", "structure": {"cell": {"a": 7.239, "c": 12.362}, "sites": [["Sc", "4c", 0, 0, 0], ["Sc", "16l", 0.1592, 0.6592, 0.1478], ["Pd", "8h", 0.3632, 0.8632, 0], ["Au", "4a", 0, 0, 0.25]], "relaxed_in": "r²SCAN", "starting_structure": "a calculated one from the Alexandria database"}, "values": {"sites": {"Sc1": {"Vzz_1e21_V_per_m2": 1.37, "asymmetry": 0.0, "isotope": "45Sc", "quadrupole_coupling_size_MHz": 7.27, "highest_NQR_line_MHz": 1.56}, "Sc2": {"Vzz_1e21_V_per_m2": 1.21, "asymmetry": 0.33, "isotope": "45Sc", "quadrupole_coupling_size_MHz": 6.43, "highest_NQR_line_MHz": 1.36}, "Pd": {"Vzz_1e21_V_per_m2": -8.11, "asymmetry": 0.45, "isotope": "105Pd", "quadrupole_coupling_size_MHz": 130, "highest_NQR_line_MHz": 37.5}, "Au": {"Vzz_1e21_V_per_m2": 11.9, "asymmetry": 0.0, "Vzz_axis": "along c (towards a neighbouring Sc)", "isotope": "197Au", "quadrupole_coupling_size_MHz": 158, "highest_NQR_line_MHz": 79.0}}}, "ground_state": {"method": "r²SCAN", "program": "our DFT code", "energy_above_hull_meV_per_atom": 58, "magnetic_order": "ferromagnetic", "kind_of_order_is_decided_in_this_method": false}, "notes_on_the_results": {"notes": ["By Löwdin's projections in our DFT code, Au's d orbitals hold 9.57 electrons, and dxy + dx²−y² − (dxz + dyz)/2 − dz² is −0.01, with z along the axis of Vzz. These counts move charge from anions to cations, so they compare only between sites with like neighbours, and to about 0.03 electron. A positive imbalance makes Vzz more positive, but uneven p orbitals, which aren't counted, often outweigh it.", "The gradient at Pd is what is left of large parts that cancel. In our repeats of gradients over 0.3 × 10²¹ V/m² that passed our other checks, our DFT code's and VASP's sizes differed by over a quarter at 3 of 36 sites of Pd.", "The gradient at Au is less sure than the known error says. Those of linear gold(I) were 11 to 38% too small, and those of square-planar gold(III) up to 1.9 mm/s off, most of all where the measured one is near zero.", "At Sc1, Sc2 and Pd, a coarser mesh of k-points may change the gradient by up to a quarter, or by 0.04 × 10²¹ V/m² where it is small.", "The remaining notes are on the crystal's structure and ground state.", "The magnetic order is undecided, since the lowest states are too close to rank with confidence. DFT often gives a metal weak moments that the real one lacks, so this one's may not be real."]}, "run_times": {"this_property": ["Our DFT code, r²SCAN single point with electric field gradients (16 atoms, 600 k-points, spin-polarised): 2.0 min on 16 vCPUs (Intel Xeon).", "Our DFT code, r²SCAN single point with electric field gradients on a coarser k-mesh as a check (16 atoms, 288 k-points, spin-polarised): 5.6 min on 4 vCPUs (Intel Xeon).", "Our DFT code, r²SCAN single point (16 atoms, 288 k-points, spin-polarised): 58 s on 16 vCPUs (Intel Xeon).", "Together these used 70 vCPU-minutes."]}}